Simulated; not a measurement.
{"formula": "GeSb3", "space_group": "R-3m", "property": "one free layer's structure and bands, and the energy to peel it off the crystal", "method": {"name": "r²SCAN+rVV10", "program": "dft", "known_error": "In our tests its exfoliation energies lay within the wide scatter of measurements for three crystals and 35% under the one measurement for a fourth, and of gapless layers only graphene has been compared, whose work function it put 0.3 eV too low."}, "notes": ["Energies are for each Å² that the layer has in the crystal.", "The layer's values leave out spin–orbit coupling.", "The layer was relaxed with about 14 Å of vacuum between its images, keeping its symmetry, and wasn't tested for distortions or unstable vibrations. Its cell is converged to about 0.3% by its stress, with any steps made between relaxations in fixed cells.", "The space group and the ground state are the bulk crystal's, as are the sizes of the errors in the later notes, though their warnings about the method hold for the layer too."], "caution": "Some of these results are doubtful; see the notes after them.", "structure": {"free_layer": {"layer_group_in_its_standard_setting": "p-3m1", "cell": {"a": 8.128, "b": 8.128, "gamma": 120.0}, "columns": ["element", "x", "y", "height_Å"], "atoms": [["Ge", 0.6667, 0.3333, -0.261], ["Ge", 0.3333, 0.6667, 0.261], ["Sb", 0.1628, 0.3256, -0.847], ["Sb", 0.1628, 0.8372, -0.847], ["Sb", 0.6744, 0.8372, -0.847], ["Sb", 0.3256, 0.1628, 0.847], ["Sb", 0.8372, 0.1628, 0.847], ["Sb", 0.8372, 0.6744, 0.847]], "relaxed_in": "r²SCAN+rVV10"}, "bulk_crystal": {"cell": {"a": 8.262, "c": 11.511}, "sites": [["Ge", "6c", 0, 0, 0.2343], ["Sb", "18h", 0.1605, 0.8395, 0.1049]], "relaxed_in": "r²SCAN+rVV10", "starting_structure": "a guess, made by putting other elements into another crystal's structure, and relaxing or resizing it with learned potentials"}}, "values": {"exfoliation_energy_meV_per_Å2": 44.5, "exfoliation_energy_meV_per_atom": 329, "exfoliation_energy_from_a_better_stacking_meV_per_Å2": 45.5, "layer_band_gap_eV": 0.0, "layer_states_at_fermi_level_per_eV_per_atom": 0.54, "layer_work_function_eV": 4.58, "layer_magnetic_order": "none", "layer_thickness_between_outermost_nuclei_Å": 1.69, "layer_strain_when_freed_percent": -1.6, "layer_spacing_in_the_crystal_Å": 3.84, "shortest_contact_between_layers_Å": 3.33}, "ground_state": {"method": "r²SCAN+rVV10", "program": "dft", "energy_above_hull_meV_per_atom": 106, "magnetic_order": "none"}, "notes_on_the_results": {"notes": ["The layer changes its shape when it's freed, with atoms moving by up to 0.5 Å.", "By an estimate from runs of rigid layers, the crystal would gain 1.0 meV/Å² by sliding its layers to another stacking.", "The shortest contact between the crystal's layers is Sb–Sb, which may be partly a chemical bond, unlike those in the van der Waals crystals of our tests.", "The remaining notes are on the crystal's structure and ground state.", "Learned potentials relaxed some other structures of this formula and put them higher, and DFT didn't calculate them, so one may still be lower."]}, "run_times": {"this_property": ["r²SCAN+rVV10 single point, 11 runs (8 atoms, 833 k-points): 7 to 56 s each on 16 vCPUs, summing to 4.5 min.", "r²SCAN+rVV10 single point, 2 runs (8 atoms, 49 k-points, cell with vacuum): 19 to 27 s each on 4 vCPUs (Intel Xeon).", "r²SCAN+rVV10 relaxation in a fixed cell, 3 runs (8 atoms, 49 k-points, cell with vacuum): from 8 s (5 steps) to 16 s (8 steps) on 16 vCPUs, summing to 32 s.", "r²SCAN+rVV10 single point with band energies (8 atoms, 49 k-points, bands at 38 k-points, cell with vacuum): 18 s on 16 vCPUs (Intel Xeon).", "Together these used 88 vCPU-minutes."]}}